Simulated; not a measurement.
{"title": "Electromigration: the electrons' wind on dissolved Ru as it jumps into a vacancy of Ag", "method": "Plane-wave PAW DFT, at 570 eV with a Fermi–Dirac smearing of 0.1 eV and no spin–orbit coupling, in a cell of 64 sites at the cold lattice. r²SCAN relaxed this named jump's ends, from shaken starts, and its path, by a nudged elastic band of five images, and searched its start and top for lower electronic states. Other routes through the crystal weren't searched here. On a spline through that band, and with no further relaxation, 21 images (half of them by symmetry) gave self-consistent Hamiltonians on 5×5×5 k-points, which the program projected on s, p and d orbitals on 2×2×2. The highest energy is that of a parabola through the top three. The wind is from our own script, and not from that program. It sets each Hamiltonian into the infinite crystal, solves for the scattered waves at the Fermi level (broadened by 0.06 eV) to all orders, fills them as a current would with one relaxation time for all, in both spins, and sums their work on the atom and its yielding neighbours. Between images it interpolates the Hamiltonians by a cubic, and takes more points of that wherever the force peaks. PBEsol and RPBE take the same path, scaled to each one's own volume of the crystal, and start from the same spin state. In r²SCAN we ran the images again and followed the atom's d shell. A search for lower states, which alone had fewer k-points, gave a further start at the first image and the middle one. Wherever an orbital's filling changed by over 0.2 between two images, or the shell's moment by over 0.5 μB, each one's state started a run at the other, and images were added between them unless both states lasted. The lowest state found is taken at each place, to within 2 meV. Each state has its own cubic, and a switch runs along a straight line between two Hamiltonians. This is a jump in the bulk, whereas atoms in a thin line mostly move along its boundaries and faces.", "our tests": "From cells of 64 sites to ones of 108 or 125, r²SCAN's K changed by 1 to 11% for the own atoms of Al, Cu and Mo, by 9 µΩ·cm (over half of a value near zero) for Rh's, and by 40% for Ni in NiAl. From about 100 sites to twice as many, it changed by 7% for that jump and by 4% for one of Al in CuAl2. Twice as many images changed it by 2% or less for Mn in Cu and Nb in Al3Nb, by 3 and 12 µΩ·cm (17% and nearly all, of values near zero) for Ir in IrAl and Rh in RhSi, and by 6 to 48% for Co in Cu, Rh, Ir, W and Co2Si, whose electronic state seems to switch on the way. A band of 11 images changed it by at most 5% in five crooked jumps, and twice the broadening raised Mo's by 11%. On unrelaxed jumps in PBEsol, a rough second route through the program's own linear response gave the force at the top within about 15% in Cu and Al and 35% in Mo. The single relaxation time is untested, and matters most where electrons and holes nearly cancel.", "lab check": "This method missed its lab check. Against 14 firmly measured effective charges times resistivities, nearly all in noble or simple metals, the main method had the wrong sign in 1 (sodium, whose cold cell distorted), and erred by a factor of 1.7 on average, with a wrong sign counted as tenfold. Against 14 less certain ones it had the wrong sign in 4, and the factor was 3.3. In transition metals its sign was wrong in 3 of 4. Most measurements include the direct force, and laboratories differ severalfold. We found none for Ru, Mo, Rh, Ir, W or a compound.", "host": {"formula": "Ag", "structure": "fcc", "space group": "Fm-3m (225)", "a, b and c in r²SCAN, Å": [4.105, 4.105, 4.105]}, "jump": {"sites": "from the Ag site to another", "length, Å": 2.9, "in units of a, b and c": [0.0, 0.5, 0.5]}, "result": {"about": "K is the current's work over the whole jump, divided by the jump's length, the charge e and the current density. It's negative where the atom is pushed along the electrons' flow, towards the anode, and K over the metal's resistivity is the wind's part of this jump's effective charge Z*. The field's direct force isn't in it. An element's measured Z* combines all the jumps that carry it through the crystal, and a solute's also has the flow of vacancies around it.", "the wind's coefficient K, in µΩ·cm, for a current along the jump": {"r²SCAN": -404, "PBEsol": -752, "RPBE": -696}, "K with the Fermi level 0.05 eV lower and higher, in r²SCAN": [-408, -403], "direction": "As calculated, with the current along the jump, the wind pushes it along the electrons' flow in each method, and their range is 56% of their mean. This record's doubts may reach the sign too.", "the size of its mean force at 10 MA/cm², in r²SCAN, eV/µm": 0.4, "the highest energy over the start, with no current, eV": {"r²SCAN": 0.87, "PBEsol": 1.17, "RPBE": 0.89}, "rates": {"about": "The common logarithm of (kT/h) exp(−E/kT), per second, for this jump once the vacancy is there, with the highest energy as E. The prefactor is assumed, so it may be a power of ten or two off. In our tests, larger cells changed such barriers by up to 7%, or by up to about 2.5 powers of ten at 105 °C.", "105 °C": {"r²SCAN": 1.3, "PBEsol": -2.7, "RPBE": 1.0}, "400 °C": {"r²SCAN": 6.6, "PBEsol": 4.4, "RPBE": 6.5}}}, "along the path, in r²SCAN": {"the atom's progress along the jump at each image, Å": [-0.05, 0.03, 0.12, 0.23, 0.38, 0.54, 0.72, 0.91, 1.09, 1.27, 1.45, 1.63, 1.81, 1.99, 2.18, 2.36, 2.53, 2.67, 2.78, 2.87, 2.95], "energy at each image, eV": [0.0, 0.0, 0.04, 0.11, 0.23, 0.39, 0.57, 0.74, 0.82, 0.86, 0.87, 0.86, 0.82, 0.74, 0.57, 0.39, 0.23, 0.11, 0.04, 0.0, 0.0], "K in each stretch between images, µΩ·cm (none where the atom advances under 0.08 Å, though the work there counts in the whole)": [null, -364, -358, -354, -462, -388, -409, -411, -385, -374, -374, -385, -409, -411, -386, -464, -354, -358, -366, null], "its nearest atoms in r²SCAN, Å": {"at the start": ["1 Ag at 2.82", "1 Ag at 2.83", "3 Ag at 2.84", "3 Ag at 2.85", "3 Ag at 2.86"], "at the top": ["4 Ag at 2.67", "4 Ag at 3.03"]}, "its moment at each image, μB": [1.7, 1.7, 1.7, 1.8, 1.8, 1.8, 1.9, 1.9, 2.0, 2.0, 2.0, 2.0, 2.0, 1.9, 1.9, 1.8, 1.8, 1.8, 1.7, 1.7, 1.7], "the whole defect's resistivity, µΩ·cm per at.%": {"by our script, with Ziman's formula, along the jump": {"at the start": 7.49, "at the middle image": 6.08}, "at the start, as a mean over directions": {"by that formula": 7.12, "by the program's own solver, in r²SCAN": 6.88}}}, "the states of the atom's d shell": {"our tests": "Our tests above were made without following the states. With that, about 30% more images changed r²SCAN's K by at most 2 µΩ·cm (4%) for Co in Cu, Rh, Ir and W. A state that no start or search reaches would still be missed.", "r²SCAN": {"self-consistent runs": 19, "switches in the path's first half": [{"the atom's progress, Å": 0.43, "made": "where the two states' energies cross or tie", "largest change in one orbital's filling (or 0.4 of that in the moment, if more)": 0.46, "its share of K, with its mirror image's, µΩ·cm": -10}, {"the atom's progress, Å": 0.94, "made": "where the two states' energies cross or tie", "largest change in one orbital's filling (or 0.4 of that in the moment, if more)": 0.43, "its share of K, with its mirror image's, µΩ·cm": 0}]}}, "doubts": ["Some of these results are doubtful; see the notes after them."], "series": ["The electrons' wind on dissolved Ru in conductors for wiring", "The electrons' wind on atoms that jump 2.90 Å into a vacancy of Ag"], "structures, in r²SCAN": {"crystal": {"primitive vectors, Å": [[0.0, 2.0523, 2.0523], [2.0523, 0.0, 2.0523], [2.0523, 2.0523, 0.0]], "atoms, Å": ["Ag 0 0 0"], "supercell, in primitive vectors": [[4, 0, 0], [0, 4, 0], [0, 0, 4]]}, "the jump's two sites, Å": [[0.0, 0.0, 0.0], [0.0, 2.0523, 2.0523]], "the atom and its nearest at the start, from its first site": ["Ru -0.004 -0.033 -0.032", "Ag 0 -2.027 -2.028", "Ag -1.953 2.02 0.044", "Ag -1.956 0.037 2.025", "Ag 1.953 2.02 0.04", "Ag 1.954 0.041 2.022", "Ag -2.036 -0.003 -2.035", "Ag 2.032 -2.03 -0.003", "Ag -2.036 -2.039 -0.001", "Ag 2.033 0.002 -2.037", "Ag 0.001 -2.024 2.025", "Ag -0.003 2.022 -2.024", "Ag -0.002 -4.113 0.002", "Ag -4.087 0.004 0.006", "Ag -0.002 0.002 -4.115", "Ag 4.087 0.009 0.008", "Ag 0.002 4.099 0.025", "Ag 0.001 0.024 4.101"], "the atom and its nearest at the top, from its first site": ["Ru 0 1.026 1.026", "Ag 2.232 -0.011 2.066", "Ag -2.232 2.063 -0.013", "Ag -2.236 -0.013 2.059", "Ag 2.236 2.066 -0.007", "Ag -0.006 -1.86 1.935", "Ag 0.006 3.912 0.117", "Ag 0.003 1.939 -1.863", "Ag -0.003 0.113 3.916", "Ag 2.04 0.006 -1.981", "Ag -2.04 2.046 4.033", "Ag 2.039 -1.984 0.006", "Ag -2.039 4.037 2.046", "Ag -2.041 0.006 -1.989", "Ag -2.044 -1.987 0.001", "Ag 2.041 2.046 4.041", "Ag 2.044 4.039 2.051", "Ag 0 -2.003 -2.004", "Ag 0.001 4.056 4.056"]}, "notes_on_the_results": {"doubts": ["The band itself, on fewer k-points, had its top at 1.15 eV.", "In r²SCAN the atom's d shell abruptly changes its filling, so K is rough. The straight line between two Hamiltonians is an assumption, and these runs can't say whether a real atom has such states. ", "The functionals differ widely here. A magnetic defect's scattering depends on how near each puts its spin-split levels to the Fermi level, so the first one's value is no surer than the others'.", "The search found moments, which the wind's runs have, but the path was relaxed without them."]}, "run_times": ["r²SCAN relaxation of the perfect crystal (1 atoms): 7 s on 8 vCPUs (AMD EPYC).", "r²SCAN relaxations and nudged elastic band in the DFT code (63 atoms): 6,857 s on 16 vCPUs (Intel Xeon Platinum 8488C).", "r²SCAN single points along a jump, with their models in local orbitals, in the DFT code (63 atoms): 4,663 s on 16 vCPUs (AMD EPYC).", "r²SCAN single points along a jump, with their models in local orbitals, in the DFT code (63 atoms): 756 s on one H100.", "PBEsol stresses of the perfect crystal, for its volume, in the DFT code (1 atoms): 8 s on 8 vCPUs (AMD EPYC).", "PBEsol single points along a jump, with their models in local orbitals, in the DFT code (63 atoms): 4,234 s on 16 vCPUs (AMD EPYC).", "RPBE stresses of the perfect crystal, for its volume, in the DFT code (1 atoms): 8 s on 8 vCPUs (AMD EPYC).", "RPBE single points along a jump, with their models in local orbitals, in the DFT code (63 atoms): 8,077 s on 16 vCPUs (AMD EPYC 9755).", "r²SCAN residual resistivity in the DFT code (63 atoms): 970 s on 16 vCPUs (Intel Xeon)."]}